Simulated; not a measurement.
{"formula": "AuAlS2", "space_group": "C2/c", "property": "band gap", "method": {"name": "HSE06, without phonons or spin–orbit coupling, but for the values that name the coupling", "program": "dft", "known_error": "In our tests on 150 semiconductors to which it gave 1 to 4 eV, HSE06 missed the measured gap by 0.3 eV on average, and was up to about 1 eV too narrow in ionic ones."}, "notes": ["The change that spin–orbit coupling makes to the gap is from HSE06 made self-consistent with it.", "In our tests on 16 gaps under 4 eV, HSE06 with the coupling was 0.2 eV narrower than measured on average, and it can be 1 eV narrower in an ionic crystal.", "Coordinates of k are in the reciprocal axes of the conventional cell."], "structure": {"cell": {"a": 14.511, "b": 3.555, "c": 6.156, "beta": 107.24}, "sites": [["Au", "4a", 0, 0, 0], ["Al", "4c", 0.25, 0.25, 0], ["S", "8f", 0.1575, 0.2267, 0.6057]], "relaxed_in": "r²SCAN", "starting_structure": "a calculated one from the Alexandria database"}, "values": {"band_gap_eV": 1.49, "gap_type": "indirect", "valence_top_at": "zone-boundary point k = (0.5, 0.5, 0)", "conduction_bottom_at": "zone-boundary point k = (1, 0, 0)", "least_direct_gap_eV": 2.04, "least_direct_gap_at": "zone-boundary point k = (1, 0, 0)", "band_gap_with_spin_orbit_eV": 1.36, "least_direct_gap_with_spin_orbit_eV": 1.89}, "ground_state": {"method": "r²SCAN", "program": "dft", "energy_above_hull_meV_per_atom": 37, "band_gap_eV": 1.12, "band_gap_with_spin_orbit_eV": 0.98, "magnetic_order": "none"}, "notes_on_the_results": {"notes": ["The remaining notes are on the crystal's structure and ground state.", "The crystal lies 37 meV per atom above another structure of this formula, one from OQMD in space group R-3m."]}, "run_times": {"this_property": ["HSE06 single point with band energies, 2 runs (8 atoms): 5 s (30 k-points, bands at 1 k-point) and 13 s (135 k-points, bands at 4 k-points) on 16 vCPUs (AMD EPYC).", "HSE06+SOC single point with band energies (8 atoms, 30 k-points, bands at 1 k-point): 58 s on 16 vCPUs (Intel Xeon).", "Together these used 20 vCPU-minutes."]}}